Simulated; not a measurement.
{"formula": "KTl2CrCl6", "space_group": "P2_1/c", "property": "orbital make-up of the electronic states", "method": {"name": "r²SCAN+U+rVV10 (U = 1 eV on Cr), with Löwdin's projections of the states", "program": "our DFT code", "known_error": "In our tests on eleven compounds of Cr to Ni, VASP's U, which acts on other orbitals than our DFT code's, gave the d states 1 to 9 points more of the valence edge, in one made the lowest empty state another band's, and moved the d states' centre up by up to 0.4 eV and the anion's p down by up to 0.6 in the five where those were compared, while another choice of orbitals often changes a share by 10 to 60% of itself."}, "notes": ["Our DFT code projects the states on free atoms' orbitals, made orthogonal by Löwdin's method, and our own script averages over energy, so counts and shares are approximate.", "A shell's centre is the mean energy of the middle 80% of its filled states, over all its element's atoms, and its marks are the means around their 10% and 90% points. Its count includes its share of the bonds, so a formally empty shell has one too.", "Energies are from the valence-band top, and states are counted down to −17 eV. A shell may have gaps between its marks, so its centre is a mean and needn't be a level. Weight in a distant band can pull a mark far out, and the centre too.", "The U lowers the filled states of the shell that it acts on and raises the empty ones, so these figures depend on its size.", "The shares of the highest filled and the lowest empty state are means over any states that are degenerate with them. Those within 0.3 eV can differ, since a flatter band nearby can outweigh that state.", "The rest of the states lies in shells that aren't named, such as most elements' outer s, or in no orbital, as between the atoms. Most metals' empty p shells aren't projected on, so their neighbours' counts and shares take in part of that weight.", "These states are calculated without spin–orbit coupling, which would split Tl 6p.", "The remaining notes are on the crystal's structure and ground state.", "In our tests on five chlorides and bromides, the gap in r²SCAN with a U was up to 1.5 eV too narrow.", "r²SCAN+U+rVV10 can choose the wrong magnetic order, or give one to a crystal that really has none."], "caution": "The crystal's structure or ground state is in some doubt; see the notes after the results.", "values": {"filled_shells": {"K 3p": {"electrons_per_atom": 6.0, "centre_eV": -11.95, "lower_mark_eV": -12.0, "upper_mark_eV": -11.9}, "Tl 6s": {"electrons_per_atom": 1.9, "centre_eV": -2.94, "lower_mark_eV": -4.5, "upper_mark_eV": -0.3}, "Tl 6p": {"electrons_per_atom": 0.7, "centre_eV": null, "lower_mark_eV": null, "upper_mark_eV": -1.0}, "Cr 3d": {"electrons_per_atom": 4.4, "centre_eV": -2.33, "lower_mark_eV": -4.8, "upper_mark_eV": -0.6}, "Cl 3p": {"electrons_per_atom": 5.5, "centre_eV": -1.97, "lower_mark_eV": -3.6, "upper_mark_eV": -0.7}}, "shares_within_0.3_eV_of_the_valence_band_top_percent": {"Cl 3p": 63, "Tl 6s": 25, "Cr 3d": 10, "Tl 6p": 1, "the rest": 1}, "shares_within_0.3_eV_of_the_conduction_band_bottom_percent": {"Cr 3d": 60, "Cl 3p": 31, "Tl 6p": 2, "the rest": 7}, "shares_of_the_highest_filled_state_percent": {"Cl 3p": 56, "Cr 3d": 21, "Tl 6s": 20, "Tl 6p": 1, "the rest": 2}, "shares_of_the_lowest_empty_state_percent": {"Cr 3d": 61, "Cl 3p": 23, "Tl 6p": 4, "the rest": 11}, "other_spins_edge_below_the_valence_band_top_eV": 0.14, "other_spins_edge_above_the_conduction_band_bottom_eV": 1.2, "top_and_bottom_have_opposite_spins": false}, "structure": {"cell": {"a": 6.846, "b": 7.754, "c": 12.205, "beta": 122.21}, "sites": [["K", "2a", 0, 0, 0], ["Tl", "4e", 0.2151, 0.0758, 0.7486], ["Cr", "2d", 0.5, 0, 0.5], ["Cl", "4e", 0.1776, 0.1565, 0.4685], ["Cl", "4e", 0.2933, 0.738, 0.4511], ["Cl", "4e", 0.37, 0.0329, 0.2792]], "relaxed_in": "r²SCAN+U+rVV10 (U = 1 eV on Cr)", "starting_structure": "a calculated one from the Alexandria database"}, "ground_state": {"method": "r²SCAN+U+rVV10", "program": "our DFT code", "energy_above_hull_meV_per_atom": 23, "magnetic_order": "ferromagnetic", "kind_of_order_is_decided_in_this_method": false}, "notes_on_the_results": {"notes": ["Part of Tl 6p lies far down, among the s bands, which pull its lower mark down to −14.4 eV, and can pull its centre too, which comes out at −4.47 eV, so neither is given as a value.", "The highest energy at which K 3p holds most of the states is −11.88 eV, and the next band begins 2.30 eV above that.", "The remaining notes are on the crystal's structure and ground state.", "The magnetic order is undecided, since the lowest states are too close to rank with confidence.", "The gap depends on the order: in r²SCAN+U+rVV10 and on the same k-points, another state, with opposed spins and no net moment, has a gap that is 0.11 eV wider."]}, "run_times": {"this_property": ["Our DFT code, r²SCAN+U+rVV10 single point with density of states (20 atoms, 48 k-points, 336-point k-mesh for the density of states, spin-polarised): 3.2 min on 16 vCPUs (Intel Xeon)."]}}